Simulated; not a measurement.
{"formula": "La3CoGa3Ge2", "space_group": "P-62m", "property": "electric field gradients and quadrupole couplings", "method": {"name": "r²SCAN", "program": "dft", "known_error": "In our tests on 74 crystals, none a known magnet or with a U, 83 quadrupole couplings lay typically 10% from the measured ones, but small ones can be far off, and in four salts with nearly degenerate d orbitals Fe's Mössbauer splittings were mostly 1.6 to 3 times too large."}, "notes": ["The gradients are for atoms at rest. Vzz is the tensor's principal value of largest size. A coupling is the size of eQVzz/h, for the isotope's tabulated quadrupole moment Q (Stone, IAEA, INDC(NDS)-0833, 2021).", "The gradients are those of the magnetic state, whose order, uneven filling of the orbitals or slight distortion can give a site a gradient or an asymmetry that the structure's symmetry forbids. Where it makes a site's atoms differ, the largest is given. An NQR line leaves out the hyperfine field of that order, which would split it.", "The remaining notes are on the crystal's structure and ground state.", "r²SCAN puts the magnetic metals Cr, Fe and Co too low in energy beside many of their compounds, so one that has been made can seem unstable, most of all where that element is among its competing phases.", "r²SCAN can give a metal moments that are too large, or that the real one lacks, and can choose the wrong order."], "caution": "Some of these results are doubtful; see the notes after them.", "values": {"sites": {"La": {"Vzz_1e21_V_per_m2": 5.67, "asymmetry": 0.79, "isotope": "139La", "quadrupole_coupling_size_MHz": 28.2, "highest_NQR_line_MHz": 5.64}, "Co": {"Vzz_1e21_V_per_m2": 4.83, "asymmetry": 0.0, "isotope": "59Co", "quadrupole_coupling_size_MHz": 49.1, "highest_NQR_line_MHz": 10.5}, "Ga": {"Vzz_1e21_V_per_m2": -8.66, "asymmetry": 0.13, "Vzz_axis": "along c", "isotope": "69Ga", "quadrupole_coupling_size_MHz": 35.8, "highest_NQR_line_MHz": 18.0}, "Ge": {"Vzz_1e21_V_per_m2": -14.6, "asymmetry": 0.0, "isotope": "73Ge", "quadrupole_coupling_size_MHz": 69.1, "highest_NQR_line_MHz": 11.5}}}, "structure": {"cell": {"a": 7.287, "c": 4.333}, "sites": [["La", "3f", 0.3948, 0, 0], ["Co", "1a", 0, 0, 0], ["Ga", "3g", 0.7834, 0, 0.5], ["Ge", "2d", "1/3", "2/3", 0.5]], "relaxed_in": "r²SCAN", "starting_structure": "a calculated one from the Alexandria database"}, "ground_state": {"method": "r²SCAN", "program": "dft", "energy_above_hull_meV_per_atom": 105, "magnetic_order": "ferromagnetic"}, "notes_on_the_results": {"notes": ["By Löwdin's projections, Ga's p orbital along the axis of Vzz holds 0.88 electrons, and the two across it 0.64 each on average. These counts move charge from anions to cations, so they compare only between sites with like neighbours, and to about 0.03 electron. In our tests such counts followed large changes of a gradient, but not always those of about 10%.", "At La, Co and Ge, a coarser mesh of k-points may change the gradient by up to a quarter, or by 0.04 × 10²¹ V/m² where it is small."]}, "run_times": {"this_property": ["r²SCAN single point with electric field gradients, 2 runs (9 atoms, spin-polarised): 46 s (1,215 k-points) and 84 s (2,299 k-points) on 16 vCPUs (AMD EPYC).", "r²SCAN single point (9 atoms, 588 k-points, spin-polarised): 3.0 min on 4 vCPUs (Intel Xeon).", "Together these used 47 vCPU-minutes."]}}